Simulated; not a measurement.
{"formula": "MgAl2TeSe3", "space_group": "P1", "property": "electronic permittivity and Born charges", "method": {"name": "HSE06 perturbation theory, with the ions held, on the structure from r²SCAN+rVV10", "program": "dft", "known_error": "In our tests of HSE06 on 19 crystals without moments, the electronic permittivity was typically 2% from the measured one, and at worst 35% too low."}, "notes": ["The indices and the reflectance, at normal incidence, hold well below the gap and above the vibrations, and the polarisability is by Clausius and Mossotti's relation. A single permittivity is a mean over directions, and the single index and the reflectance follow from the mean electronic permittivity. The principal indices are listed lowest first, and the birefringence is their spread.", "Tensors have x along a and y in the plane of a and b, and a Born tensor is that of the atom at its site's listed position, with a row for each direction of the field. An element's sites are numbered in the structure's order.", "The structure's stability wasn't tested in HSE06.", "The values leave out spin–orbit coupling.", "The remaining notes are on the crystal's structure and ground state.", "The gap in r²SCAN+rVV10 is typically 20 to 30% too narrow, by our tests."], "values": {"electronic_permittivity": 5.32, "refractive_index": 2.31, "principal_refractive_indices": [2.292, 2.295, 2.331], "birefringence": 0.039, "reflectance_below_the_gap": 0.156, "electronic_polarisability_Å3_per_formula_unit": 26.5, "electronic_permittivity_tensor": [[5.27, -0.01, -0.03], [-0.01, 5.26, 0.04], [-0.03, 0.04, 5.42]], "born_charges_e": [{"site": "Mg", "mean": 2.05, "tensor": [[2.09, -0.27, 0.02], [0.25, 2.22, -0.04], [0.08, -0.07, 1.84]]}, {"site": "Al1", "mean": 2.43, "tensor": [[2.29, -0.3, 0.05], [0.32, 2.33, 0.02], [0, 0.04, 2.67]]}, {"site": "Al2", "mean": 2.49, "tensor": [[2.47, 0.47, -0.05], [-0.55, 2.4, 0.02], [-0.05, 0.1, 2.6]]}, {"site": "Te", "mean": -1.44, "tensor": [[-1.25, 0.33, -0.32], [0.29, -1.59, -0.43], [-0.3, -0.41, -1.47]]}, {"site": "Se1", "mean": -1.85, "tensor": [[-1.68, 0.33, 0.33], [0.29, -1.99, 0.61], [0.26, 0.49, -1.88]]}, {"site": "Se2", "mean": -1.84, "tensor": [[-1.93, -0.29, 0.51], [-0.27, -1.71, -0.32], [0.56, -0.37, -1.87]]}, {"site": "Se3", "mean": -1.85, "tensor": [[-1.99, -0.26, -0.54], [-0.32, -1.66, 0.15], [-0.55, 0.2, -1.89]]}]}, "structure": {"cell": {"a": 5.813, "b": 5.918, "c": 6.777, "alpha": 114.17, "beta": 114.57, "gamma": 91.13}, "sites": [["Mg", "1a", 0, 0, 0], ["Al", "1a", 0.2155, 0.739, 0.4786], ["Al", "1a", 0.4734, 0.5148, 0.9916], ["Te", "1a", 0.5923, 0.1392, 0.7078], ["Se", "1a", 0.1052, 0.6082, 0.7261], ["Se", "1a", 0.372, 0.4054, 0.2553], ["Se", "1a", 0.8476, 0.8663, 0.2523]], "relaxed_in": "r²SCAN+rVV10", "starting_structure": "a calculated one from the Open Quantum Materials Database"}, "ground_state": {"method": "r²SCAN+rVV10", "program": "dft", "energy_above_hull_meV_per_atom": 11, "magnetic_order": "none"}, "run_times": {"this_property": ["HSE06 single point (7 atoms, 3×3×3 k-mesh): 9 s on 16 vCPUs (AMD EPYC).", "HSE06 DFPT permittivity and Born charges with their ground state (7 atoms, 3×3×3 k-mesh, further k-points of its own for the field's response): 4.6 min on 16 vCPUs (AMD EPYC).", "Together these used 75 vCPU-minutes."]}}